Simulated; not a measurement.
{"formula": "Li2TiGeO5", "space_group": "P4/nmm", "property": "effective masses", "method": {"name": "r²SCAN without spin–orbit coupling or phonons, as the bare bands' conductivity masses, averaged over each edge's carriers at 300 K", "program": "The DFT code and BoltzTraP2 26.3.1"}, "notes": ["A carrier's mass is the harmonic mean over directions.", "The distance to the next band is the least at one k-point, among the states within 0.1 eV of the edge.", "The remaining notes are on the crystal's structure and ground state.", "In a wide-gap oxide of Ti, V, Nb, Ta, Mo or W, the gap in r²SCAN is typically 0 to 15% below the measured edge of absorption, by our tests."], "caution": "Some of these results are doubtful; see the notes after them.", "structure": {"origin_choice": 2, "cell": {"a": 6.603, "c": 4.432}, "sites": [["Li", "4d", 0, 0, 0], ["Ti", "2c", 0.25, 0.25, 0.3914], ["Ge", "2b", 0.75, 0.25, 0.5], ["O", "2c", 0.25, 0.25, 0.7756], ["O", "8i", 0.25, 0.5367, 0.2662]], "relaxed_in": "r²SCAN", "starting_structure": "a calculated one from the Materials Project"}, "values": {"electron_mass_mₑ": 3.7, "electron_masses_by_direction_mₑ": {"in the ab plane": 2.9, "along c": 9.0}, "electron_density_of_states_mass_mₑ": 5.6, "effective_density_of_conduction_states_at_300_K_per_cm3": 3.3e+20, "conduction_bottom_at": "M", "distance_to_the_next_conduction_band_eV": 0.0, "hole_mass_mₑ": 1.7, "hole_masses_by_direction_mₑ": {"in the ab plane": 1.3, "along c": 3.3}, "hole_density_of_states_mass_mₑ": 1.7, "effective_density_of_valence_states_at_300_K_per_cm3": 5.7e+19, "valence_top_at": "Γ", "distance_to_the_next_valence_band_eV": 0.57}, "ground_state": {"method": "r²SCAN", "program": "dft", "energy_above_hull_meV_per_atom": 1, "magnetic_order": "none"}, "notes_on_the_results": {"notes": ["Two bands meet at the conduction bottom."], "on_the_method": {"known_error": "We have no test on bands as narrow as its electrons', whose masses depend strongly on the functional, and whose real carriers often hop as small polarons, while in our tests the holes' masses of nine semiconductors were 13% off HSE06's."}}, "run_times": {"this_property": ["r²SCAN single point with band energies, 2 runs (18 atoms, 48 k-points): 11 s (bands at 42 k-points) and 12 s (bands at 46 k-points) on 4 vCPUs (AMD EPYC).", "r²SCAN single point with band energies, 3 runs (18 atoms, 48 k-points): from 9 s (bands at 206 k-points) to 10 s (bands at 320 k-points) on 16 vCPUs (AMD EPYC), summing to 28 s.", "BoltzTraP2, band interpolation and Boltzmann transport (18 atoms, 7 bands, 254 irreducible k-points): 6 s on 4 vCPUs (Intel Xeon).", "Together these used 9.4 vCPU-minutes."]}}